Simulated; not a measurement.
{"formula": "Cu2GaF6", "space_group": "Pnnm", "property": "refractive index and optical absorption", "method": {"name": "r²SCAN by independent particles, moved to HSE06's gap, without excitons, local fields, phonons or spin–orbit coupling", "program": "dft"}, "notes": ["Coordinates of k are in the reciprocal axes of the conventional cell.", "The remaining notes are on the crystal's structure and ground state.", "r²SCAN can choose the wrong magnetic order, or give one to a crystal that really has none."], "caution": "Some of these results are doubtful; see the notes after them.", "structure": {"cell": {"a": 4.852, "b": 5.465, "c": 8.558}, "sites": [["Cu", "4e", 0, 0, 0.1898], ["Ga", "2c", 0, 0.5, 0], ["F", "4g", 0.1745, 0.1847, 0], ["F", "8h", 0.2326, 0.6299, 0.1565]], "relaxed_in": "r²SCAN", "starting_structure": "a calculated one from the Alexandria database"}, "values": {"refractive_index_at_589_nm": null, "onset_of_direct_absorption_at_1_per_μm_eV": null}, "ground_state": {"method": "r²SCAN", "program": "dft", "energy_above_hull_meV_per_atom": 73, "magnetic_order": "ferromagnetic", "kind_of_order_is_decided_in_this_method": false}, "notes_on_the_results": {"notes": ["The unshifted direct gap is under 0.15 eV. The dipoles grow as one over that gap, and a shift doesn't shrink them, so the absorption near the edge can be far too high. So none of the figures in these notes is given as a value.", "Optical spectrum by independent particles, in the DFT code with r²SCAN, without excitons, local fields, phonons or spin–orbit coupling. Every transition is moved up by 0.42 eV, which makes the least direct gap 0.51 eV, as in HSE06. The band gap in HSE06 is 0.46 eV, and without phonons nothing is absorbed between the two.", "The transition across r²SCAN's least direct gap, at the zone-boundary point k = (0, 0.5, 0.5), is weak: its Kane energy 2|p|²/m is 0.03 eV, as a mean over polarisations (0.01 along a, 0.00 along b and 0.07 along c). Both ends of the gap are degenerate there, and the Kane energy is for one state at one end, summed over those at the other. If their numbers differ, that one state is at the end with fewer. No transition at that point up to 3.0 eV higher has a mean Kane energy of 1 eV. But absorption is strong just above that gap, from transitions at other k-points, so this one doesn't describe the edge, which is given no Kane energy.", "Averaged over polarisations, absorption reaches 1 per μm (10⁴ cm⁻¹) at 0.51 eV, which is 0.04 eV above the band gap of 0.46 eV, and 10 per μm at 0.52 eV. At 589 nm (2.10 eV) it is 0.41 per μm.", "Up to 8 eV, the mean ε₂ has peaks of 29 at 0.6 eV, 1.3 at 1.3 eV, 0.16 at 1.9 eV and 0.91 at 6.0 eV.", "With the ions held, the mean permittivity is 11.32 in the static limit, for a long-wave index of 3.36 and a birefringence of 3.308. At 589 nm the mean refractive index is 1.22 (1.44 along a, 1.43 along b and 0.61 along c), with a birefringence of 0.826. That photon's energy lies above the direct gap, so the index there is the real part of a complex one, and can change fast with the wavelength. The mean index rises by 0.1637 from 656 to 486 nm, for an Abbe number of 1.4, which doesn't count, since the crystal absorbs at or near those wavelengths.", "Sunlight (AM1.5G) offers 66.8 mA/cm² above the band gap of 0.46 eV, of which a film 500 nm thick on a mirror, with no reflection at its front, absorbs 43.2. With only the radiative loss of a perfect absorber with that gap, the film's efficiency would be 8.0%.", "The shift exceeds the gap that it corrects, so the strength of the absorption near the edge is uncertain. In a magnet one shift for all transitions is crude, and those within an ion's own shell, which colour many such crystals, are missing.", "The remaining notes are on the crystal's structure and ground state.", "The magnetic order is undecided, since the lowest states are too close to rank with confidence.", "Without a U, the gap in r²SCAN of a compound with moments on an open d shell can be several times too narrow."], "on_the_method": {"known_error": "Our tests don't cover a spectrum that fails its checks."}}, "run_times": {"this_property": ["HSE06 single point with band energies, 4 runs (18 atoms, 32 k-points, spin-polarised): from 53 s (bands at 2 k-points) to 63 s (bands at 6 k-points) on 16 vCPUs (AMD EPYC), summing to 3.9 min.", "PBEsol+U single point, 2 runs (18 atoms, 18 k-points, spin-polarised): 10 s each on 4 vCPUs (AMD EPYC).", "PBEsol+U search for the lowest filling of the orbitals (18 atoms, 18 k-points, spin-polarised, light settings): 84 s on 4 vCPUs (AMD EPYC).", "HSE06 single point with band energies (18 atoms, 32 k-points, bands at 2 k-points, spin-polarised): 2.7 min on 16 vCPUs (AMD EPYC).", "r²SCAN single point with independent-particle optics, 2 runs (18 atoms, 480 k-points, spin-polarised): 59 s (1 k-point for the optics, 21 empty bands) and 27 min (51 empty bands) on 16 vCPUs (AMD EPYC).", "Together these used 9.2 vCPU-hours."]}}